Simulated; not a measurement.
{"formula": "CaSn3Te4", "space_group": "I4/mmm", "property": "Mössbauer parameters", "of": {"nucleus": "119Sn"}, "method": {"name": "r²SCAN+rVV10", "program": "dft", "known_error": "In our tests its isomer shifts missed 27 measured ones by 0.12 mm/s on average, and its splittings were typically a quarter off, and too large for tin(II)."}, "notes": ["The parameters are for atoms at rest. Velocities are for the γ ray of 23.87 keV. The splitting has the sign of eQVzz, for the excited level's tabulated quadrupole moment Q of −132 mb (Stone, IAEA, INDC(NDS)-0833, 2021). A site's number counts its element's sites in the structure's order.", "The isomer shift is against CaSnO₃ or SnO₂, from the density at the nucleus by a straight line that is fitted to the measured shifts of 27 sites. How well it ranks similar crystals hasn't been tested.", "Spin–orbit coupling is left out, which can move the gradients at and beside Sn and Te. In our tests it moved some heavy elements' by next to nothing, and Bi's in Bi₂Se₃ by over half.", "The remaining notes are on the crystal's structure and ground state.", "With spin–orbit coupling a gap in r²SCAN+rVV10 is usually too narrow, so it needn't be nearer the real one than the gap without."], "caution": "The crystal's structure or ground state is in some doubt; see the notes after the results.", "structure": {"cell": {"a": 6.34, "c": 12.72}, "sites": [["Ca", "2a", 0, 0, 0], ["Sn", "2b", 0, 0, 0.5], ["Sn", "4d", 0, 0.5, 0.25], ["Te", "4c", 0, 0.5, 0], ["Te", "4e", 0, 0, 0.2502]], "relaxed_in": "r²SCAN+rVV10", "starting_structure": "a calculated one from the Open Quantum Materials Database"}, "values": {"sites": {"Sn1": {"isomer_shift_mm_per_s": 3.61, "quadrupole_splitting_mm_per_s": -0.29, "Vzz_1e21_V_per_m2": 3.49, "asymmetry": 0, "Vzz_axis": "along c (towards a neighbouring Te)"}, "Sn2": {"isomer_shift_mm_per_s": 3.54, "quadrupole_splitting_mm_per_s": -0.15, "Vzz_1e21_V_per_m2": 1.78, "asymmetry": 0, "Vzz_axis": "along c (towards a neighbouring Te)"}}, "mean_isomer_shift_mm_per_s": 3.56}, "ground_state": {"method": "r²SCAN+rVV10", "program": "dft", "energy_above_hull_meV_per_atom": 14, "magnetic_order": "none"}, "notes_on_the_results": {"notes": ["By Löwdin's projections, Sn1's valence shell holds 1.90 s and 1.90 p electrons, of which the p orbital along the axis of Vzz holds 0.60 electrons, and the two across it 0.65 each on average; Sn2's valence shell holds 1.88 s and 1.95 p electrons, of which the p orbital along the axis of Vzz holds 0.64 electrons, and the two across it 0.65 each on average. These counts move charge from anions to cations, so they compare only between sites with like neighbours, and to about 0.03 electron. In our tests an imbalance of under 0.2 electron followed the gradient poorly. In a few test crystals an s electron was worth about +3.6 mm/s of shift, and a p electron −0.4.", "The remaining notes are on the crystal's structure and ground state.", "The crystal's relaxation began in space group Cmcm with 16 atoms in the primitive cell, and ended within 0.03 Å of the higher symmetry of space group I4/mmm.", "In r²SCAN+rVV10, a gap as narrow as this crystal's is often half the real one, or less."]}, "run_times": {"this_property": ["r²SCAN+rVV10 single point with electric field gradients (16 atoms, 72 k-points): 37 s on 4 vCPUs (AMD EPYC).", "r²SCAN+rVV10 single point (16 atoms, 72 k-points): 57 s on 4 vCPUs (AMD EPYC).", "Together these used 6.3 vCPU-minutes."]}}